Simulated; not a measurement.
{"formula": "Rb3La2CeS6", "space_group": "C2/m", "property": "Bader charges", "method": {"name": "r²SCAN+rVV10, with Bader's analysis of the density", "program": "our DFT code", "known_error": "In our tests on over 100 crystals, our DFT code's and VASP's mean charges of an element differed by 0.01 e in the median, and by about 0.3 e at most, in perchlorates, where our DFT code's match a calculation with all the electrons."}, "notes": ["A Bader charge is not an oxidation state: in a salt it's usually smaller, and in an alloy it also counts how the atoms share the space.", "Our own script averages the atoms' charges, and gives any maximum of the density on a bond between two like atoms of a non-metal or metalloid to those atoms.", "The remaining notes are on the crystal's structure and ground state.", "r²SCAN leaves the 4f electron of trivalent Ce at the Fermi level, which can make an insulator a metal. A partly filled 4f shell has several states in r²SCAN, and a calculation can end in one that is up to 0.1 eV per atom above the lowest.", "r²SCAN+rVV10 can choose the wrong magnetic order, or give one to a crystal that really has none."], "caution": "The crystal's structure or ground state is in some doubt; see the notes after the results.", "structure": {"cell": {"a": 7.41, "b": 12.835, "c": 7.989, "beta": 108.01}, "sites": [["Rb", "2a", 0, 0, 0], ["Rb", "4g", 0, 0.3333, 0], ["La", "4h", 0, 0.1666, 0.5], ["Ce", "2d", 0, 0.5, 0.5], ["S", "4i", 0.2363, 0, 0.7004], ["S", "8j", 0.232, 0.3347, 0.7004]], "relaxed_in": "r²SCAN+rVV10", "starting_structure": "a calculated one from the Alexandria database"}, "values": {"mean_charges_e": {"Rb": 0.8, "La": 1.92, "Ce": 1.89, "S": -1.36}, "mean_basin_volumes_Å3": {"Rb": 28.4, "La": 21.6, "Ce": 20.8, "S": 35.3}}, "ground_state": {"method": "r²SCAN+rVV10", "program": "our DFT code", "energy_above_hull_meV_per_atom": 0, "magnetic_order": "ferromagnetic", "kind_of_order_is_decided_in_this_method": false}, "notes_on_the_results": {"notes": ["The remaining notes are on the crystal's structure and ground state.", "The magnetic order is undecided, since the lowest states are too close to rank with confidence. The spins lie 7.4 Å or more apart and hardly couple, so they would be paramagnetic at all but the lowest temperatures.", "Beside the open 4f shell of trivalent Ce, the gap in r²SCAN+rVV10 usually opens at the 4f levels, and one of this size was typically a third of HSE06's in our tests."]}, "run_times": {"this_property": ["Our DFT code, r²SCAN+rVV10 single point with Bader charges (12 atoms, 108 k-points, spin-polarised): 63 s on 16 vCPUs (Intel Xeon)."]}}